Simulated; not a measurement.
{"formula": "CaH2", "space_group": "Pnma", "property": "point defect", "of": {"defect": "K on Ca's site"}, "method": {"name": "r²SCAN supercell at one k-point, searched from several starting structures in PBEsol, corrected for its size, and set against HSE06's band edges", "program": "VASP 6.6.1, with our DFT code for the band edges and the permittivity, and pydefect 0.10.1 for the correction", "known_error": "Twenty-four acceptors' levels were 0.26 eV from measured ones on average, and mostly too deep; formation energies were 0.5 eV off for Schottky and Frenkel pairs, nearly all in halides, and a like calculation of neutral oxygen vacancies was 0.8 eV off."}, "notes": ["Charges from +1 to −1 were calculated, in a supercell of 72 atoms whose images lie 9.6 Å apart. There, at one mean-value k-point, away from Γ, VASP relaxed ten defect structures with PBEsol, and then, with r²SCAN, the best at each charge that the defect held. A relaxation stops, often at its first step in the second functional, once it is predicted to gain under 4 meV more in the first or 8 meV in the second, and that gain is counted. One that runs out of steps may have up to 50 meV left. The size correction (after Kumagai and Oba) uses a static permittivity of 10.5 to 11.1 by axis.", "This K has no valence electron left to give once the defect's charge is −1, so at +1 the further holes are on the host's atoms. Only the nearest neighbours are listed, so longer bonds may be left out.", "The remaining notes are on the crystal's structure and ground state.", "The gap in r²SCAN is typically 20 to 30% too narrow, by our tests."], "caution": "Some of these results are doubtful; see the notes after them.", "structure": {"cell": {"a": 5.888, "b": 3.555, "c": 6.759}, "sites": [["Ca", "4c", 0.2392, 0.25, 0.1111], ["H", "4c", 0.3557, 0.25, 0.4278], ["H", "4c", 0.4737, 0.25, 0.8238]], "relaxed_in": "r²SCAN", "starting_structure": "a measured one from the Crystallography Open Database"}, "values": {"stable_charges": null, "transition_levels": null, "formation_energy_with_fermi_level_at_valence_band_top_eV": null, "formation_energy_with_fermi_level_in_mid_gap_eV": null}, "ground_state": {"method": "r²SCAN", "program": "our DFT code", "energy_above_hull_meV_per_atom": 0, "magnetic_order": "none"}, "notes_on_the_results": {"notes": ["The band edges are HSE06's, by our DFT code, 4.1 eV apart. Aligned by the mean electrostatic potential, HSE06's valence-band top lies 0.34 eV below r²SCAN's, and its conduction-band bottom 0.21 eV above r²SCAN's, whose gap is 3.50 eV with the supercell's settings. Unless it is said below, a deep level stays put while those edges move, so its depth changes by that edge's shift.", "The defect's levels aren't settled, since the perfect crystal itself may gain by the distortion that the defect sets off.", "What follows is what came out all the same, and none of it is settled. As the Fermi level rises through the gap, the defect's charge goes from +1 to −1. (+1/−1) lies 1.58 eV above the valence-band top and 2.48 eV below the conduction-band bottom. It takes more than one electron at once (negative U), and there the charge 0 lies 0.62 eV higher with its hole self-trapped (and its self-interaction taken out).", "At a charge of −1, it has 9 H at 2.44 to 2.82 Å, where Ca had 9 H at 2.24 to 2.61 Å. At a charge of +1, it has 8 H at 2.38 to 2.77 Å, where Ca had 9 H at 2.24 to 2.61 Å (of which 1 H is now 3.00 Å away), and one H atom has moved 2.9 Å towards the defect's site, and two H have formed a bond of 0.80 Å.", "Formation energy, not settled: 2.01 eV with the Fermi level in mid-gap (0.89 eV at the valence-band top and −0.01 eV at the conduction-band bottom), under the conditions of growth that favour the defect most, with chemical potentials, counted from the elements at 0 K, of 0.00 eV for K and −0.60 eV for Ca, in equilibrium with H₂ gas at 1000 K and 1 bar and elemental K. Where the energy is below zero, the defect would form until it had moved the Fermi level.", "At a charge of 0 the hole is trapped on the sites of two H that were 2.52 Å apart and have closed to 1.04 Å, and its level is taken to move with the valence-band top. The orbital beside those two H is unlike the valence band's, so a better functional would move the two differently, and the energy is less certain than usual. Zero-point motion, which is large for H, is left out. Not every starting structure settled in the search for a distortion that traps a hole at a charge of −1, so a lower state at a charge of 0 may have been missed.", "These further numbers aren't settled. The distortion that traps the hole costs 2.33 eV, so that its light would peak at 0.77 eV.", "The remaining notes are on the crystal's structure and ground state.", "Only estimates put some other structures of this formula higher, so one may still be lower. They rest partly on a stored DFT result in VASP's r²SCAN, shifted by a fit to the scale of our DFT code's r²SCAN, and partly on a structure that a learned potential relaxed, and DFT didn't."]}, "run_times": {"this_property": ["Our DFT code, r²SCAN single point (12 atoms, 60 k-points): 5 s on 4 vCPUs (AMD EPYC).", "Our DFT code, HSE06 single point with band energies (12 atoms, 54 k-points, bands at 5 k-points): 27 s on 16 vCPUs (AMD EPYC).", "Our DFT code, r²SCAN single point with band energies (12 atoms, 160 k-points, bands at 4 k-points): 8 s on 4 vCPUs (AMD EPYC).", "Our DFT code, r²SCAN DFPT Γ-point phonons, permittivity and Born charges with their ground state (12 atoms, 60 k-points, further k-points of its own for the field's response): 12 s on 16 vCPUs (AMD EPYC).", "pydefect, finite-size charge corrections, 36 runs: 2 to 4 s each on 4 vCPUs (AMD EPYC), summing to 96 s.", "Its runs, timed or not, include those on the perfect crystal, and any on an element, but not those behind its hull of competing phases."]}}